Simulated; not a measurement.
{"material": "amorphous Hf₅₅La₃₉Ti₆ oxide", "family": "amorphous high-κ oxides", "design": {"base": "Hf", "second": "La", "second_percent": 39, "third": "Ti", "third_percent": 6, "fourth": null, "fourth_percent": 0, "nitrogen": 0}, "nominal_atomic_percent": {"Hf": 19.61, "La": 13.9, "O": 64.35, "Ti": 2.14}, "method": "One cell of this glass, which learned potentials quenched from the melt and DFT then relaxed. One cell's values scatter about the glass's. Springs kept the hot anions from pairing. So fast a quench leaves more disorder than a real glass has, and the composition may really crystallise or unmix. VASP then calculated the cells in r²SCAN+rVV10 at one k-point, without spin. A cell counts as relaxed if no force is over 0.15 eV/Å. A learned potential proposes how the ions follow a strain or a field, and directions in which it slides are pinned. That can leave one cell's modulus a fifth too high. The moduli are Voigt's averages, an upper bound. Neighbours are counted within 1.32 times the cation's usual distance to its three nearest anions, and their means are over the cations. The mean bond length averages each kind of bond's median. The formation energy is from the elements' crystals and molecules, whose runs had their own cutoff and k-meshes, with no correction. The electrons' responses are plain r²SCAN's. The spectrum is of independent electrons on a finer mesh, with the empty bands raised by HSE06's shift. Tauc's line is fitted where α is 30,000 to 200,000 per cm, and no gap is given where it ends well below the cells' lowest transitions. The index is at 633 nm, from ε∞ in a finite field, with that spectrum's dispersion.", "check_against_measurements": {"summary": "Against measurements on dense films and bulk glasses of oxides and oxynitrides, this method's mean error, and its root-mean-square error in a change, were: density 1% low and 5% (45 cases); Young's modulus 18% low and 21% (29 cases); index 1% high and 3% (34 cases); dielectric constant κ 3% low and 37% (76 cases); Tauc gap 13% low and 23% (31 cases, and 1 with no value). Over amorphous materials of all sorts, they were 1% high and 2% for 50 bond lengths, and 1% high and 13% for 53 coordination numbers. No formation energy or thermal conductivity was compared.", "properties": {"density": {"bar": "met", "least_change_taken_as_resolved": "12%"}, "Young's modulus": {"bar": "missed, with an error in a change of 21% (23% among films), against a bar of 11% and 64% for predicting no change", "least_change_taken_as_resolved": "26%"}, "refractive index": {"bar": "missed, with an error in a change of 4.1% among films, against a bar of 3.5% and 19% for predicting no change", "least_change_taken_as_resolved": "7%"}, "dielectric constant κ": {"bar": "missed, with an error in a change of 37% (45% among films), against a bar of 15% and 90% for predicting no change", "least_change_taken_as_resolved": "57%"}, "Tauc gap": {"bar": "missed, with an error in a change of 23%, against a bar of 9% and 39% for predicting no change", "least_change_taken_as_resolved": "26%"}, "mean bond length": {"bar": "missed, with an error in a change of 2.7% among films, against a bar of 2% and 22% for predicting no change", "least_change_taken_as_resolved": "4%"}, "mean coordination number": {"bar": "missed, with an error in a change of 13% (15% among films), against a bar of 10% and 69% for predicting no change", "least_change_taken_as_resolved": "17%"}}}, "known_limit": "In the comparison with measurements, five of nine films with much La or Zr had a calculated κ of 1.6 to 1.8 times the measured one, though two of LaLuO₃ had a third too little. So a rise in κ that comes from adding either may not be real.", "atoms_in_the_cell": {"Hf": 20, "La": 14, "O": 65, "Ti": 2}, "density_g_per_cm3": 7.628, "youngs_modulus_gpa": 88.233, "mean_coordination": 6.5, "mean_bond_length_angstrom": 2.256, "formation_energy_ev_per_atom": -3.737, "bulk_modulus_gpa": 91.879, "shear_modulus_gpa": 32.924, "failures": [], "structure_from_the_learned_potential": {"cubic_cell_side_angstrom": 11.358, "positions_angstrom": {"Hf": [[7.857, 2.377, 5.288], [5.244, 2.122, 3.159], [2.778, 1.212, 5.843], [4.606, 8.103, 5.644], [3.9, 10.139, 3.092], [0.788, 4.585, 2.289], [10.678, 3.648, 10.903], [4.898, 7.062, 1.016], [8.574, 1.282, 10.024], [2.498, 4.34, 10.762], [10.918, 7.123, 0.52], [1.726, 7.512, 3.055], [5.862, 4.041, 11.062], [7.754, 7.545, 10.66], [1.526, 1.191, 2.106], [6.01, 11.077, 5.639], [6.104, 10.149, 11.111], [11.073, 1.915, 4.733], [4.118, 1.261, 0.251], [10.801, 9.49, 9.48]], "La": [[7.554, 8.182, 3.253], [8.165, 8.268, 7.052], [6.143, 5.19, 4.602], [2.252, 9.527, 0.143], [2.515, 4.653, 5.447], [3.71, 10.192, 8.328], [0.368, 6.154, 8.588], [10.367, 5.733, 5.097], [8.261, 4.618, 8.316], [5.355, 2.5, 7.933], [4.727, 6.651, 8.815], [0.931, 9.161, 6.036], [0.471, 1.352, 8.521], [8.619, 1.101, 2.15]], "O": [[0.855, 5.476, 0.198], [2.046, 10.613, 2.457], [11.132, 10.991, 5.161], [7.18, 3.218, 3.531], [2.992, 8.764, 4.419], [3.329, 2.866, 6.799], [11.222, 6.382, 2.526], [9.615, 8.457, 10.79], [0.761, 5.222, 6.701], [9.81, 11.271, 9.106], [5.551, 9.388, 6.909], [7.583, 0.106, 0.061], [9.633, 3.267, 5.6], [4.345, 8.446, 10.579], [9.184, 1.033, 4.491], [9.777, 2.778, 9.15], [4.774, 10.792, 1.32], [0.801, 2.007, 6.446], [6.67, 7.387, 5.446], [9.695, 8.52, 4.999], [7.016, 1.192, 6.711], [3.446, 8.255, 1.907], [0.949, 3.409, 9.719], [8.844, 6.757, 1.072], [6.231, 6.196, 11.045], [4.337, 6.135, 5.974], [7.9, 10.228, 5.674], [7.018, 2.565, 9.827], [0.416, 3.886, 4.089], [3.973, 2.905, 10.407], [7.109, 9.206, 9.693], [7.443, 6.79, 8.821], [4.526, 0.488, 6.906], [1.167, 10.479, 9.474], [9.439, 6.145, 7.123], [8.366, 5.797, 3.587], [2.218, 0.619, 0.16], [6.588, 8.492, 0.892], [9.942, 5.376, 10.169], [4.109, 5.186, 0.44], [2.711, 5.602, 9.275], [10.742, 8.538, 7.81], [10.16, 4.16, 1.564], [6.627, 0.867, 4.019], [4.487, 3.49, 4.279], [5.533, 9.443, 4.171], [3.49, 1.786, 2.135], [4.877, 0.08, 10.076], [5.684, 2.404, 1.121], [6.93, 3.846, 6.465], [1.754, 1.584, 4.124], [5.667, 4.599, 9.068], [7.537, 4.25, 0.805], [5.746, 6.648, 2.713], [1.329, 3.108, 0.994], [2.031, 11.108, 6.981], [0.685, 7.959, 10.301], [9.716, 1.878, 0.144], [3.184, 8.261, 7.217], [4.168, 0.385, 4.369], [8.861, 10.217, 2.898], [0.688, 8.449, 1.517], [10.964, 1.437, 2.655], [2.402, 5.645, 2.942], [0.944, 7.211, 4.834]], "Ti": [[9.45, 10.348, 4.633], [8.622, 5.113, 1.901]]}}, "structure_relaxed_by_dft": {"cubic_cell_side_angstrom": 11.313, "positions_angstrom": {"Hf": [[7.822, 2.368, 5.268], [5.207, 2.112, 3.139], [2.762, 1.21, 5.807], [4.594, 8.07, 5.617], [3.89, 10.099, 3.068], [0.796, 4.571, 2.283], [10.626, 3.644, 10.878], [4.881, 7.028, 1.01], [8.542, 1.275, 9.983], [2.49, 4.322, 10.724], [10.854, 7.075, 0.524], [1.724, 7.484, 3.038], [5.839, 4.014, 11.0], [7.736, 7.492, 10.627], [1.514, 1.183, 2.082], [6.001, 11.026, 5.619], [6.088, 10.096, 11.043], [11.026, 1.93, 4.708], [4.107, 1.25, 0.236], [10.759, 9.456, 9.46]], "La": [[7.56, 8.136, 3.233], [8.124, 8.244, 7.046], [6.112, 5.169, 4.596], [2.242, 9.479, 0.139], [2.491, 4.651, 5.429], [3.69, 10.152, 8.294], [0.36, 6.121, 8.568], [10.317, 5.735, 5.074], [8.221, 4.593, 8.276], [5.323, 2.474, 7.908], [4.704, 6.622, 8.746], [0.932, 9.11, 6.022], [0.491, 1.351, 8.507], [8.564, 1.125, 2.136]], "O": [[0.857, 5.447, 0.211], [2.037, 10.569, 2.439], [11.11, 10.933, 5.104], [7.181, 3.208, 3.473], [2.988, 8.729, 4.395], [3.291, 2.854, 6.791], [11.186, 6.361, 2.523], [9.57, 8.433, 10.776], [0.744, 5.195, 6.685], [9.783, 11.235, 9.073], [5.531, 9.343, 6.895], [7.56, 0.112, 0.066], [9.585, 3.274, 5.579], [4.347, 8.436, 10.527], [9.152, 1.026, 4.491], [9.722, 2.8, 9.135], [4.76, 10.748, 1.302], [0.787, 1.987, 6.419], [6.633, 7.353, 5.437], [9.647, 8.462, 4.94], [7.007, 1.177, 6.702], [3.435, 8.218, 1.896], [0.933, 3.418, 9.672], [8.785, 6.709, 1.112], [6.223, 6.137, 11.024], [4.318, 6.105, 5.992], [7.884, 10.189, 5.667], [6.979, 2.548, 9.771], [0.409, 3.893, 4.087], [3.957, 2.89, 10.34], [7.118, 9.168, 9.634], [7.386, 6.753, 8.786], [4.499, 0.482, 6.852], [1.173, 10.436, 9.422], [9.398, 6.13, 7.111], [8.319, 5.773, 3.602], [2.202, 0.619, 0.134], [6.562, 8.446, 0.879], [9.897, 5.424, 10.191], [4.084, 5.161, 0.447], [2.692, 5.598, 9.247], [10.682, 8.523, 7.779], [10.117, 4.151, 1.583], [6.602, 0.878, 4.02], [4.461, 3.468, 4.272], [5.523, 9.412, 4.152], [3.466, 1.792, 2.11], [4.875, 0.089, 10.008], [5.664, 2.387, 1.106], [6.881, 3.825, 6.434], [1.747, 1.612, 4.091], [5.641, 4.581, 9.016], [7.555, 4.174, 0.742], [5.708, 6.608, 2.714], [1.305, 3.092, 0.975], [2.013, 11.059, 6.944], [0.67, 7.924, 10.266], [9.696, 1.865, 0.147], [3.157, 8.224, 7.179], [4.152, 0.394, 4.327], [8.818, 10.187, 2.878], [0.686, 8.419, 1.51], [10.906, 1.456, 2.637], [2.416, 5.621, 2.921], [0.974, 7.15, 4.832]], "Ti": [[9.424, 10.307, 4.606], [8.553, 5.045, 1.919]]}}, "run_times": ["melt and quench on the learned potential PET-MAD-S 1.6 (with VASP's single points, to correct its pressure), 6 runs (98 to 101 atoms): 5,524 to 7,568 s each on 4 vCPUs (AMD EPYC).", "r²SCAN+rVV10 relaxation in VASP, 6 runs (98 to 101 atoms): 550 to 1,043 s each on 16 vCPUs (AMD EPYC, Intel Xeon).", "r²SCAN response to a field in VASP, 4 runs (98 to 101 atoms): 1,233 to 2,279 s each on 16 vCPUs (AMD EPYC, Intel Xeon).", "r²SCAN+rVV10 force constants in VASP, 4 runs (98 to 101 atoms): 999 to 1,379 s each on 16 vCPUs (AMD EPYC, Intel Xeon).", "r²SCAN+rVV10 elastic constants in VASP, 6 runs (98 to 101 atoms): 1,649 to 2,987 s each on 16 vCPUs (AMD EPYC, Intel Xeon).", "HSE06 levels in VASP, 4 runs (98 to 101 atoms): 415 to 613 s each on 16 vCPUs (AMD EPYC, Intel Xeon).", "r²SCAN optical spectrum in VASP, 4 runs (98 to 101 atoms): 654 to 1,515 s each on 16 vCPUs (AMD EPYC, Intel Xeon)."]}